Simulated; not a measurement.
{"formula": "In2Ti3S6", "space_group": "P-1", "property": "orbital make-up of the electronic states", "method": {"name": "r²SCAN, with Löwdin's projections of the states", "program": "our DFT code", "known_error": "In our tests on 61 crystals, our DFT code and VASP agreed within 0.05 eV on a centre and 1 point on a share nine times in ten, but another choice of orbitals often changes a share by 10 to 60% of itself, and typically moves a centre by 0.1 eV, or by 0.3 for an early metal's d and 0.7 for a metal's p."}, "notes": ["Our DFT code projects the states on free atoms' orbitals, made orthogonal by Löwdin's method, and our own script averages over energy, so counts and shares are approximate.", "A shell's centre is the mean energy of the middle 80% of its filled states, over all its element's atoms, and its marks are the means around their 10% and 90% points. Its count includes its share of the bonds, so a formally empty shell has one too.", "Energies are from the Fermi level, and states are counted down to −17 eV. A shell may have gaps between its marks, so its centre is a mean and needn't be a level. Weight in a distant band can pull a mark far out, and the centre too.", "Densities of states are of both spins, and are converged to about 5%, except beside narrow peaks and in dips. Those at the Fermi level are averaged over about 0.1 eV, so beside a steep edge they take in its tail.", "The rest of the states lies in shells that aren't named, such as most elements' outer s, or in no orbital, as between the atoms. Most metals' empty p shells aren't projected on, so their neighbours' counts and shares take in part of that weight.", "These states are calculated without spin–orbit coupling, which would split In 5p.", "The remaining notes are on the crystal's structure and ground state.", "Without a U, r²SCAN can turn an insulating sulfide or selenide with moments into a metal, as r²SCAN did GaV₄S₈ in our tests, though most such metals had no gap in HSE06 either."], "caution": "The crystal's structure or ground state is in some doubt; see the notes after the results.", "values": {"filled_shells": {"In 5s": {"electrons_per_atom": 1.7, "centre_eV": -4.06, "lower_mark_eV": -7.1, "upper_mark_eV": -1.6}, "In 5p": {"electrons_per_atom": 1.1, "centre_eV": null, "lower_mark_eV": null, "upper_mark_eV": -1.7}, "Ti 3d": {"electrons_per_atom": 2.7, "centre_eV": -3.24, "lower_mark_eV": null, "upper_mark_eV": -0.2}, "S 3p": {"electrons_per_atom": 4.7, "centre_eV": -3.83, "lower_mark_eV": -5.7, "upper_mark_eV": -2.0}}, "states_at_the_fermi_level_per_eV_per_atom": 0.3, "mean_states_per_eV_per_atom_in_ranges_from_the_fermi_level": {"−1.5 to 0 eV": 0.2, "−0.3 to 0 eV": 0.42, "0 to 0.3 eV": 0.34, "0 to 1.5 eV": 0.82}, "shares_at_the_fermi_level_percent": {"Ti 3d": 79, "S 3p": 13, "In 5p": 3, "In 5s": 1, "the rest": 4}, "states_at_the_fermi_level_per_eV_per_atom_of_its_element": {"In 5s": 0.019, "In 5p": 0.044, "Ti 3d": 0.85, "S 3p": 0.072}}, "structure": {"cell": {"a": 5.99, "b": 5.999, "c": 8.3, "alpha": 75.99, "beta": 83.37, "gamma": 60.05}, "sites": [["In", "2i", 0.3234, 0.8552, 0.4244], ["Ti", "1a", 0, 0, 0], ["Ti", "2i", 0.345, 0.3115, 0.9999], ["S", "2i", 0.0028, 0.2737, 0.1747], ["S", "2i", 0.3276, 0.0625, 0.8164], ["S", "2i", 0.3358, 0.6072, 0.1748]], "relaxed_in": "r²SCAN", "starting_structure": "a calculated one from the Alexandria database"}, "ground_state": {"method": "r²SCAN", "program": "our DFT code", "energy_above_hull_meV_per_atom": 58, "magnetic_order": "antiferromagnetic"}, "notes_on_the_results": {"notes": ["Part of In 5p lies far down, among the s bands, which pull its lower mark down to −13.7 eV, and can pull its centre too, which comes out at −5.53 eV, so neither is given as a value.", "Part of Ti 3d lies far down, among the s bands, which pull its lower mark down to −8.1 eV, so that isn't given as a value.", "Within 1.5 eV of the Fermi level the density of states, per eV and atom and averaged over about 0.1 eV, is highest (1.25) at +1.15 eV. Unaveraged, it is under 0.002, as in a gap or a very light band, from about −0.97 to −0.57 eV.", "The remaining notes are on the crystal's structure and ground state.", "The crystal's relaxation began in space group C2/m with 11 atoms in the primitive cell, and didn't keep that symmetry.", "DFT often gives a metal weak moments that the real one lacks, so this one's may not be real."]}, "run_times": {"this_property": ["Our DFT code, r²SCAN single point with density of states (22 atoms, 120 k-points, 616-point k-mesh for the density of states, spin-polarised): 6.5 min on 16 vCPUs (AMD EPYC)."]}}